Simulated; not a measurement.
{"property": "core-level binding energies and their shifts (XPS)", "surface": "amorphous InGaZnO₄ with 6.9 OH per nm²", "species": "ZrCl4 (zirconium tetrachloride), adsorbed whole. Its Zr is bonded to 2 O of the surface; 1 of its Cl is bonded to 1 Ga of the surface; 1 of its Cl is bonded to 1 Zn of the surface. It accepts 3 hydrogen bonds. Within the slab 3 Zn–O and 1 O–H bonds opened and 1 Ga–O, 2 Zn–O and 1 O–H bonds formed.", "structure_from": "r²SCAN+rVV10 in our DFT code relaxed it, after a search with a learned potential. It's the lowest structure found in which the adsorbate stays whole, and its reactions, which may lead lower, weren't searched for. In that functional it lies at -3.30 eV from the clean slab and the free adsorbate.", "series": ["Core levels after adsorption of compounds of Zr on amorphous InGaZnO₄ with 6.9 OH per nm², changing the ligands", "Core levels after adsorption of the compounds MCl4 on amorphous InGaZnO₄ with 6.9 OH per nm², changing the central atom M", "Core levels after adsorption of ZrCl4 on hydroxylated amorphous oxides, changing the oxide"], "slab": "The slab was cut from a glass that the learned potential PET-MAD-S 1.6 quenched from the melt, and that r²SCAN+rVV10 relaxed to zero stress. Its lower part is held, and carries three split water molecules. That potential placed the water, and annealed the slab, and r²SCAN+rVV10 then chose among several forms. Here its cell has 55 O, 12 Zn, 12 In, 12 Ga, 14 H, Zr and 4 Cl in all, on 1.16 nm², which makes 0.86 of the added species per nm². This is one patch of 1.2 nm² of one glass, whose sites differ from each other and from other patches'. The clean face is metastable, as a rearranged form of a slab of 105 atoms lies about 0.4 eV lower in r²SCAN+rVV10.", "definition": "A binding energy is the energy that takes one electron out of that atom's core shell, with the other electrons relaxed and the nuclei held, as in the main line of an X-ray photoelectron spectrum (XPS). It counts from the clean face's vacuum level, with the substrate's own lines held where they are on the clean face, as spectra are aligned in practice. A measured spectrum counts from the sample's Fermi level, and so lies several eV lower, so it's the distances between the lines here, the substrate's included, that compare with one. A shift is this line less the other, so that a positive one is a higher binding energy. Its initial-state part is the change in the depth of the shell's Kohn–Sham level without a hole, and its final-state part is the rest, which is negative where the hole is better screened. Satellites, multiplets and vibrations are left out.", "method": "Plane-wave PAW DFT in VASP 6.6.1, in r²SCAN, HSE06 and PBEsol, all on that one structure, with a cutoff of 450 eV, real-space projectors, Gaussian smearing of 0.05 eV, the Γ point, and the Coulomb kernel cut off across the vacuum. The PAW files are O, Zn, In_d, Ga_d, H, Zr_sv and Cl_GW. Each energy is the difference of two self-consistent total energies, with and without the hole (ΔSCF). The hole is spherical and has no spin, and the rest of the core is frozen. The runs have no spin. The electron leaves the slab. Our own classical correction turns the thin slab, with a hole in every cell, into a thick solid with one hole. It treats the hole as a charge in a layered dielectric (after Komsa and Pasquarello, Phys. Rev. Lett. 110, 095505, 2013), whose permittivity is the slab's own answer to a field in r²SCAN. With a hole the bands' fillings are held, with few or no empty bands, so VASP's warnings of too few bands and of their order are expected. The energy is minimised until a step gains under 3 meV, or for at most 16 steps (twice, if those still gain over 30), in PBEsol from the ground state's orbitals, and then in each other functional from the last one's. That aims at the state which grows out of the ground state, though where the hole pulls an empty level down, electrons can drift into it. Charges are Bader's, from critic2, and count the hole's own. They're only a rough guide to a shift, since a hole makes its atom's basin swell, and the border between two atoms of one element moves easily. So a species' gain of Bader electrons overstates what the hole draws from the slab, most of all where its atom is bonded to the surface. A bond here is a distance within about 0.4 Å of the sum of two covalent radii.", "scale": "The calculation gives only differences, so each functional is made to match one measured line of each element, which no shift depends on: Zr 3d5/2 at 178.8 eV from the Fermi level in zirconium (as given by the X-Ray Data Booklet), with HSE06 made to match r²SCAN on ZrCl4 gas instead; Cl 2p3/2 at 207.39 eV in HCl gas (as given by Beach, 1985); Zn 2p3/2 at 1021.8 eV from the Fermi level in zinc (as given by the X-Ray Data Booklet), with HSE06 made to match r²SCAN on ZnMe2 gas instead; O 1s at 539.9 eV in H2O gas (as given by Ozaki et al., 2016); Ga 2p3/2 at 1116.4 eV from the Fermi level in gallium (as given by the X-Ray Data Booklet), with HSE06 made to match r²SCAN on GaMe3 gas instead; In 3d5/2 at 443.9 eV from the Fermi level in indium (as given by the X-Ray Data Booklet), with HSE06 made to match r²SCAN on InMe3 gas instead. ", "known_errors": "Our lab check was on OH, water and small molecules on oxides, half of them on TiO₂. r²SCAN missed 14 measured shifts between two lines of one element in one sample by 0.30 eV on average, or 11% of their mean size (HSE06 by 0.31 eV and PBEsol by 0.29 eV), and by 1.1 at most, and had the right sign in 14 of the 14 of 0.2 eV or more. It missed 4 distances between lines of unlike elements by 0.34 eV on average, or 0.16% (HSE06 by 0.26 eV and PBEsol by 0.53 eV), and by 0.5 at most. That met our own marks. It had no case like this one, with such a species on this sort of substrate, so these values' errors may be larger. A transition metal's own line in a compound is less sure: r²SCAN missed 6 measured shifts of Ti, Cr, Fe and Co between gases by 0.45 eV on average, or 18% (HSE06 by 0.30 eV). The scale of Zr, Zn, Ga and In is set in a metallic crystal, and carries over to other materials less well. On such scales r²SCAN's binding energies of gases were off from measurements by -0.1 to +0.1 eV for Sn, -1.2 to -0.3 eV for Ti, -1.1 to -0.3 eV for Cr, +0.3 to +0.4 eV for Fe and +0.2 to +0.9 eV for Co (at most 0.3%), and no other element was tested. A distance between such a line and another element's has that error too, and shifts between like compounds should be surer. On the molecules by which we chose the PAW files, r²SCAN's shifts differed on average from those of all-electron PySCF, whose whole core relaxes, by 0.05 eV for Zr (2%; 4 molecules; 0.05 eV in the final-state part alone), 0.09 eV for Cl (3%; 7 molecules; 0.03 eV in the final-state part alone), 0.14 eV for Zn (6%; 3 molecules; 0.29 eV in the final-state part alone), 0.03 eV for O (2%; 8 molecules; 0.05 eV in the final-state part alone), 0.04 eV for Ga (2%; 4 molecules; 0.29 eV in the final-state part alone) and 0.04 eV for In (2%; 3 molecules; 0.08 eV in the final-state part alone). In tests on a few insulators and semiconductors, a line moved by 0.03 eV on average and 0.16 at most with the holes twice as far apart, at the same coverage (21 holes, in PBEsol); by 0.03 eV on average and 0.10 at most with a thicker slab (9 holes, in PBEsol); by 0.01 eV on average and 0.08 at most with a finer k-mesh (15 holes, in PBEsol); by 0.03 eV on average and 0.13 at most with a cutoff of 600 eV and exact projectors (9 holes, in r²SCAN). Between our thin slabs of one compound, the distance of the substrate's own lines from each other varies by up to about 0.4 eV (0.7 in SrTiO₃). No shift of a surface species from a free molecule was checked against measurements, and such a one also has the error of the face's vacuum level. The lines are for this coverage, and include the field of the species in the other cells. In three PBEsol tests outside metals, a quarter of the coverage moved a line by 0.14 to 0.37 eV, or 14 to 27% of the species' change to the vacuum level. A line also depends on its structure: bonds 0.02 Å shorter moved one molecule's Hf 4f by 0.22 eV.", "doubts_on_the_structure": ["It counts as whole, but has 1 Zr–Cl bond stretched by over 18%, and so has gone part of the way to a reaction."], "not_calculated": "The lines of 4 further sorts of atom in or beside the species.", "substrate": {"about": "Its own lines are of a hole on one atom near the clean slab's middle, which is only 5 Å under its outermost atoms, moved by their initial-state shifts to the mean of that element's atoms there.", "binding_energy_eV": {"In 3d5/2": {"r²SCAN": 448.97, "HSE06": 449.05, "PBEsol": 448.82}, "Ga 2p3/2": {"r²SCAN": 1121.72, "HSE06": 1121.84, "PBEsol": 1121.49}, "Zn 2p3/2": {"r²SCAN": 1025.85, "HSE06": 1025.97, "PBEsol": 1025.75}, "O 1s": {"r²SCAN": 534.55, "HSE06": 534.54, "PBEsol": 534.64}}, "standard_deviation_of_those_atoms'_levels_in_r²SCAN_eV": {"In": 0.35, "Ga": 0.36, "Zn": 0.21, "O": 0.43}, "electronic_permittivity_in_the_slab's_middle_in_r²SCAN": 4.0, "change_of_the_vacuum_level_from_the_clean_face's_in_r²SCAN_eV": 0.86}, "lines": [{"line": "Zr 3d5/2", "atom": "Zr1", "which_is": "Zr in ZrCl4, bonded to 4 Cl, and to 2 O of the surface", "atoms_like_it_with_itself": 1, "bond_lengths_ang": {"Cl": [2.38, 2.49, 2.57, 2.86], "surface O": [1.92, 2.12]}, "height_over_the_clean_face's_outermost_heavy_atom_ang": -0.1, "binding_energy_eV": {"r²SCAN": 186.94, "HSE06": 187.05, "PBEsol": 186.47}, "shifts": [{"from": "free ZrCl4's Zr bonded to 4 Cl", "eV": {"r²SCAN": -2.41, "HSE06": -2.3, "PBEsol": -2.49}, "initial-state_part_in_r²SCAN_eV": -1.24, "final-state_part_in_r²SCAN_eV": -1.17}], "in_r²SCAN": {"bader_charge_without_and_with_the_hole_e": [2.5, 2.46], "species'_gain_of_bader_electrons_with_the_hole": 0.51, "correction_for_the_hole's_images_already_included_eV": 2.82}}, {"line": "Cl 2p3/2", "atom": "Cl2", "which_is": "Cl in ZrCl4, bonded to Zr, and to Zn of the surface", "atoms_like_it_with_itself": 1, "bond_lengths_ang": {"Zr": [2.57], "surface Zn": [2.51]}, "hydrogen_bonds": ["accepted from O, 2.30 Å from the H"], "height_over_the_clean_face's_outermost_heavy_atom_ang": -1.5, "binding_energy_eV": {"r²SCAN": 203.54, "HSE06": 203.6, "PBEsol": 203.48}, "shifts": [{"from": "free ZrCl4's Cl bonded to Zr", "eV": {"r²SCAN": -2.46, "HSE06": -2.42, "PBEsol": -2.53}, "initial-state_part_in_r²SCAN_eV": -1.13, "final-state_part_in_r²SCAN_eV": -1.33}], "in_r²SCAN": {"bader_charge_without_and_with_the_hole_e": [-0.68, 0.01], "species'_gain_of_bader_electrons_with_the_hole": 0.2, "correction_for_the_hole's_images_already_included_eV": 2.7}}, {"line": "Cl 2p3/2", "atom": "Cl3", "which_is": "Cl in ZrCl4, bonded to Zr, and to Ga of the surface", "atoms_like_it_with_itself": 1, "bond_lengths_ang": {"Zr": [2.86], "surface Ga": [2.29]}, "height_over_the_clean_face's_outermost_heavy_atom_ang": 0.2, "binding_energy_eV": {"r²SCAN": 203.83, "HSE06": 203.89, "PBEsol": 203.76}, "shifts": [{"from": "free ZrCl4's Cl bonded to Zr", "eV": {"r²SCAN": -2.17, "HSE06": -2.13, "PBEsol": -2.25}, "initial-state_part_in_r²SCAN_eV": -1.0, "final-state_part_in_r²SCAN_eV": -1.17}], "in_r²SCAN": {"bader_charge_without_and_with_the_hole_e": [-0.66, 0.04], "species'_gain_of_bader_electrons_with_the_hole": 0.28, "correction_for_the_hole's_images_already_included_eV": 2.8}}, {"line": "Cl 2p3/2", "atom": "Cl4", "which_is": "Cl in ZrCl4, bonded to Zr", "atoms_like_it_with_itself": 1, "bond_lengths_ang": {"Zr": [2.38]}, "height_over_the_clean_face's_outermost_heavy_atom_ang": 1.9, "binding_energy_eV": {"r²SCAN": 203.22, "HSE06": 203.29, "PBEsol": 203.19}, "shifts": [{"from": "free ZrCl4's Cl bonded to Zr", "eV": {"r²SCAN": -2.78, "HSE06": -2.74, "PBEsol": -2.81}, "initial-state_part_in_r²SCAN_eV": -1.76, "final-state_part_in_r²SCAN_eV": -1.02}], "in_r²SCAN": {"bader_charge_without_and_with_the_hole_e": [-0.65, 0.08], "species'_gain_of_bader_electrons_with_the_hole": 0.25, "correction_for_the_hole's_images_already_included_eV": 3.05}}, {"line": "Cl 2p3/2", "atom": "Cl5", "which_is": "Cl in ZrCl4, bonded to Zr", "atoms_like_it_with_itself": 1, "bond_lengths_ang": {"Zr": [2.49]}, "hydrogen_bonds": ["accepted from O, 2.44 Å from the H", "accepted from O, 2.14 Å from the H"], "height_over_the_clean_face's_outermost_heavy_atom_ang": 0.9, "binding_energy_eV": {"r²SCAN": 203.77, "HSE06": 203.83, "PBEsol": 203.73}, "shifts": [{"from": "free ZrCl4's Cl bonded to Zr", "eV": {"r²SCAN": -2.23, "HSE06": -2.19, "PBEsol": -2.28}, "initial-state_part_in_r²SCAN_eV": -1.22, "final-state_part_in_r²SCAN_eV": -1.01}], "in_r²SCAN": {"bader_charge_without_and_with_the_hole_e": [-0.69, 0.04], "species'_gain_of_bader_electrons_with_the_hole": 0.22, "correction_for_the_hole's_images_already_included_eV": 2.94}}, {"line": "Zn 2p3/2", "atom": "Zn6", "which_is": "surface Zn bonded to 4 O, and to Cl of the species", "atoms_like_it_with_itself": 1, "bond_lengths_ang": {"O": [1.88, 1.95, 2.07, 2.21], "species Cl": [2.51]}, "height_over_the_clean_face's_outermost_heavy_atom_ang": -3.5, "binding_energy_eV": {"r²SCAN": 1026.04, "HSE06": 1026.17, "PBEsol": 1025.89}, "shifts": [{"from": "the substrate's own line", "eV": {"r²SCAN": 0.2, "HSE06": 0.19, "PBEsol": 0.14}, "initial-state_part_in_r²SCAN_eV": 0.14, "final-state_part_in_r²SCAN_eV": 0.06}], "in_r²SCAN": {"bader_charge_without_and_with_the_hole_e": [1.3, 1.88], "correction_for_the_hole's_images_already_included_eV": 2.57}}, {"line": "O 1s", "atom": "O7", "which_is": "surface O bonded to 2 Zn, and to Zr of the species", "atoms_like_it_with_itself": 1, "bond_lengths_ang": {"Zn": [1.98, 2.03], "species Zr": [1.92]}, "height_over_the_clean_face's_outermost_heavy_atom_ang": -0.9, "binding_energy_eV": {"r²SCAN": 535.41, "HSE06": 535.39, "PBEsol": 535.47}, "shifts": [{"from": "the substrate's own line", "eV": {"r²SCAN": 0.86, "HSE06": 0.85, "PBEsol": 0.83}, "initial-state_part_in_r²SCAN_eV": 0.7, "final-state_part_in_r²SCAN_eV": 0.16}], "in_r²SCAN": {"bader_charge_without_and_with_the_hole_e": [-1.23, -0.77], "correction_for_the_hole's_images_already_included_eV": 2.75}}, {"line": "Ga 2p3/2", "atom": "Ga8", "which_is": "surface Ga bonded to 4 O, and to Cl of the species", "atoms_like_it_with_itself": 1, "bond_lengths_ang": {"O": [1.83, 1.85, 1.9, 2.24], "species Cl": [2.29]}, "height_over_the_clean_face's_outermost_heavy_atom_ang": -2.1, "binding_energy_eV": {"r²SCAN": 1122.06, "HSE06": 1122.2, "PBEsol": 1121.8}, "shifts": [{"from": "the substrate's own line", "eV": {"r²SCAN": 0.34, "HSE06": 0.36, "PBEsol": 0.31}, "initial-state_part_in_r²SCAN_eV": 0.22, "final-state_part_in_r²SCAN_eV": 0.12}], "in_r²SCAN": {"bader_charge_without_and_with_the_hole_e": [1.86, 2.22], "correction_for_the_hole's_images_already_included_eV": 2.64}}, {"line": "O 1s", "atom": "O9", "which_is": "surface O bonded to 2 H and In", "atoms_like_it_with_itself": 1, "bond_lengths_ang": {"H": [0.98, 1.0], "In": [2.22]}, "hydrogen_bonds": ["donated to O, 1.71 Å from the H", "donated to Cl, 2.14 Å from the H"], "height_over_the_clean_face's_outermost_heavy_atom_ang": 0.3, "binding_energy_eV": {"r²SCAN": 538.13, "HSE06": 538.19, "PBEsol": 537.94}, "shifts": [{"from": "the substrate's own line", "eV": {"r²SCAN": 3.58, "HSE06": 3.65, "PBEsol": 3.3}, "initial-state_part_in_r²SCAN_eV": 1.8, "final-state_part_in_r²SCAN_eV": 1.78}], "in_r²SCAN": {"bader_charge_without_and_with_the_hole_e": [-1.32, null], "correction_for_the_hole's_images_already_included_eV": 2.84}}], "agreement_of_the_functionals": {"shifts_whose_sign_they_agree_on": 9, "shifts_whose_sign_they_disagree_on": 0, "their_mean_span": "0.12 eV, or 6% of the shifts' mean size"}, "clean_face's_top_atoms'_binding_energies_in_r²SCAN_eV": ["O bonded to H, Ga and In, 2.7 Å deep: 535.99", "O bonded to H, Ga and In, 0.3 Å deep: 537.20", "Ga bonded to 4 O, 2.0 Å deep: 1121.90", "Ga bonded to 4 O, 2.5 Å deep: 1122.23", "Zn bonded to 4 O, 1.8 Å deep: 1026.25", "O bonded to H and Ga, 0.0 Å deep: 536.09", "O bonded to H and Ga, 0.4 Å deep: 536.46", "O bonded to H and 2 Zn, 1.8 Å deep: 536.45", "O bonded to H, In and Zn, 0.5 Å deep: 535.83", "Ga bonded to 5 O, 1.8 Å deep: 1122.26"], "structure": {"about": "In Å, with z along the outward normal. The atoms with lines are numbered, and the rest of the species and the slab's nearest atoms follow.", "cell_ang": [[10.829, 0.0, 0.0], [0.318, 10.751, 0.0], [0.0, 0.0, 24.0]], "atoms": ["Zr1 0.00 0.00 0.00", "Cl2 0.45 -2.16 -1.32", "Cl3 2.84 -0.21 0.30", "Cl4 -0.27 -1.20 2.04", "Cl5 0.18 2.25 1.05", "Zn6 0.42 -0.61 -3.31", "O7 -1.76 0.05 -0.75", "Ga8 3.04 0.04 -1.96", "O9 -2.68 3.12 0.46", "H -1.91 2.70 0.91", "H -3.34 2.39 0.31", "O 3.92 1.61 -2.28", "O 2.27 -0.43 -3.58", "O 4.19 -1.42 -2.32", "O -0.44 -1.91 -4.49", "Zn -2.04 0.98 -2.47", "Zn -3.69 -0.60 -0.78", "O -0.82 0.89 -4.02", "O 0.95 0.82 -1.71", "In -1.94 4.33 -1.23", "H -1.73 -2.20 -2.06", "H 0.60 4.19 -0.36", "H 0.87 1.69 -2.16", "O -4.42 1.08 0.03", "Zn -1.30 -0.30 -5.42", "H 2.84 -2.95 0.33", "O -3.93 0.36 -2.56", "Ga 3.45 -1.70 -4.20", "H -2.97 6.15 0.58", "O -2.51 6.09 -0.27", "Zn 0.66 -2.12 -6.01", "O -4.60 3.66 -1.91", "H -5.08 0.99 0.73"]}, "run_times": ["the ground state of a slab in VASP, in PBEsol and then r²SCAN and then HSE06, with its answer to a field (110 atoms): 2,034 s on 16 vCPUs (Intel Xeon).", "a core hole of a slab in VASP, in PBEsol and then r²SCAN and then HSE06, 9 runs (110 atoms): 805 to 1,402 s each on 16 vCPUs (AMD EPYC, Intel Xeon)."]}